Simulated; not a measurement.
{"formula": "RbGeCl3", "space_group": "P2_1/m", "property": "effective masses", "method": {"name": "r²SCAN+rVV10 without spin–orbit coupling or phonons, as the bare bands' conductivity masses, averaged over each edge's carriers at 300 K", "program": "The DFT code and BoltzTraP2 26.3.1", "known_error": "In our tests against HSE06 with spin–orbit coupling, r²SCAN's mean masses were 8% off for the electrons of 12 semiconductors and 13% off for the holes of nine, which were mostly too light."}, "notes": ["A carrier's mass is the harmonic mean over directions.", "The distance to the next band is the least at one k-point, among the states within 0.1 eV of the edge.", "Coordinates of k are in the reciprocal axes of the conventional cell.", "The remaining notes are on the crystal's structure and ground state.", "The gap of a halide in r²SCAN+rVV10 is typically 25 to 35% too narrow, by our tests."], "values": {"electron_mass_mₑ": 1.8, "electron_masses_by_direction_mₑ": {"at 12° from the normal to the bc plane": 1.2, "along b": 2.2, "at 12° from c": 2.9}, "electron_density_of_states_mass_mₑ": 2.6, "effective_density_of_conduction_states_at_300_K_per_cm3": 1.1e+20, "conduction_bottom_at": "near k = (0.5, 0.23, −0.48)", "distance_to_the_next_conduction_band_eV": 0.03, "hole_mass_mₑ": 2.7, "hole_masses_by_direction_mₑ": {"at 2° from a": 1.3, "along b": 4.0, "at 2° from the normal to the ab plane": 8.9}, "hole_density_of_states_mass_mₑ": 5.3, "effective_density_of_valence_states_at_300_K_per_cm3": 3.1e+20, "valence_top_at": "near k = (0.5, 0.23, −0.48)", "distance_to_the_next_valence_band_eV": 0.0}, "structure": {"cell": {"a": 5.759, "b": 6.874, "c": 7.743, "beta": 105.28}, "sites": [["Rb", "2e", 0.177, 0.25, 0.2901], ["Ge", "2e", 0.4235, 0.25, 0.8811], ["Cl", "2e", 0.8239, 0.25, 0.8679], ["Cl", "4f", 0.3078, 0.0022, 0.6745]], "relaxed_in": "r²SCAN+rVV10", "starting_structure": "a measured one from the Crystallography Open Database"}, "ground_state": {"method": "r²SCAN+rVV10", "program": "dft", "energy_above_hull_meV_per_atom": 0, "magnetic_order": "none"}, "run_times": {"this_property": ["r²SCAN+rVV10 single point with band energies, 5 runs (10 atoms, 36 k-points): from 8 s (bands at 62 k-points) to 15 s (bands at 320 k-points) on 16 vCPUs (AMD EPYC), summing to 59 s.", "r²SCAN+rVV10 single point with band energies (10 atoms, 36 k-points, bands at 2 k-points): 10 s on 4 vCPUs (AMD EPYC).", "BoltzTraP2, band interpolation and Boltzmann transport (10 atoms, 5 bands, 584 irreducible k-points): 7 s on 4 vCPUs (AMD EPYC).", "Together these used 17 vCPU-minutes."]}}